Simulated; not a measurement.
{"formula": "Pd3Ge2", "space_group": "Cmcm", "property": "orbital make-up of the electronic states", "method": {"name": "r²SCAN, with Löwdin's projections of the states", "program": "our DFT code", "known_error": "In our tests on 61 crystals, our DFT code and VASP agreed within 0.05 eV on a centre and 1 point on a share nine times in ten, but another choice of orbitals often changes a share by 10 to 60% of itself, and typically moves a centre by 0.1 eV, or by 0.3 for an early metal's d and 0.7 for a metal's p."}, "notes": ["Our DFT code projects the states on free atoms' orbitals, made orthogonal by Löwdin's method, and our own script averages over energy, so counts and shares are approximate.", "A shell's centre is the mean energy of the middle 80% of its filled states, over all its element's atoms, and its marks are the means around their 10% and 90% points. Its count includes its share of the bonds, so a formally empty shell has one too.", "Energies are from the Fermi level, and states are counted down to −12 eV, or −17 for Ge 4s and Ge 4p. A shell may have gaps between its marks, so its centre is a mean and needn't be a level. Weight in a distant band can pull a mark far out, and the centre too.", "Densities of states are of both spins, and are converged to about 5%, except beside narrow peaks and in dips. Those at the Fermi level are averaged over about 0.1 eV, so beside a steep edge they take in its tail.", "The rest of the states lies in shells that aren't named, such as most elements' outer s, or in no orbital, as between the atoms. Most metals' empty p shells aren't projected on, so their neighbours' counts and shares take in part of that weight."], "caution": "The crystal's structure or ground state is in some doubt; see the notes after the results.", "values": {"filled_shells": {"Pd 4d": {"electrons_per_atom": 9.3, "centre_eV": -3.57, "lower_mark_eV": -5.5, "upper_mark_eV": -1.9}, "Ge 4s": {"electrons_per_atom": 1.5, "centre_eV": -9.09, "lower_mark_eV": -10.8, "upper_mark_eV": -2.3}, "Ge 4p": {"electrons_per_atom": 2.6, "centre_eV": -3.95, "lower_mark_eV": -6.4, "upper_mark_eV": -0.8}}, "states_at_the_fermi_level_per_eV_per_atom": 0.29, "mean_states_per_eV_per_atom_in_ranges_from_the_fermi_level": {"−1.5 to 0 eV": 0.42, "−0.3 to 0 eV": 0.32, "0 to 0.3 eV": 0.3, "0 to 1.5 eV": 0.34}, "shares_at_the_fermi_level_percent": {"Ge 4p": 44, "Pd 4d": 36, "Ge 4s": 11, "the rest": 9}, "states_at_the_fermi_level_per_eV_per_atom_of_its_element": {"Pd 4d": 0.18, "Ge 4s": 0.077, "Ge 4p": 0.33}}, "structure": {"cell": {"a": 3.279, "b": 12.537, "c": 7.695}, "sites": [["Pd", "4c", 0, 0.464, 0.25], ["Pd", "8f", 0, 0.341, 0.5564], ["Ge", "4a", 0, 0, 0], ["Ge", "4c", 0, 0.2594, 0.25]], "relaxed_in": "r²SCAN", "starting_structure": "a calculated one from the Open Quantum Materials Database"}, "ground_state": {"method": "r²SCAN", "program": "our DFT code", "energy_above_hull_meV_per_atom": 40, "magnetic_order": "none"}, "notes_on_the_results": {"notes": ["Within 1.5 eV of the Fermi level the density of states, per eV and atom and averaged over about 0.1 eV, is highest (0.66) at −1.45 eV. Within 1.5 eV of the Fermi level it is lowest (0.29) at +0.30 eV.", "The remaining notes are on the crystal's structure and ground state.", "Another structure of this formula, one built by analogy with a form of Pt₃Ge₂, in space group Pnma, lies 5 meV per atom below the crystal."]}, "run_times": {"this_property": ["Our DFT code, r²SCAN single point with density of states (10 atoms, 605 k-points, 3,969-point k-mesh for the density of states): 41 s on 16 vCPUs (AMD EPYC)."]}}